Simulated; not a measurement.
{"material": "amorphous Ti₀.₆Hf₀.₄O₂ on Si", "family": "amorphous insulators on silicon, germanium and other cubic channels", "design": {"channel": "Si", "host": "Ti", "guest": "Hf", "share": 0.4, "nitrogen": 0}, "what": "one periodic stack of amorphous Ti₀.₆Hf₀.₄O₂ and Si(001), with two interfaces", "formula": "Hf15Ti23O92Si88", "method": "A stack is periodic, with two abrupt interfaces on Si(001), and has no native oxide, interlayer, hydrogen or fixed charge. The insulator has just enough extra anions to take the electrons of the faces' cut bonds. The insulator was melted and quenched between the faces by the learned potential PET-MAD, with every mass set to 25 u, under restraints that keep the channel whole, its back bonds free of anions, the anions apart and the film unpolarised. Then r²SCAN relaxed it for up to about eight steps at one k-point, with the channel's inner planes held, and lined up the two sides by the potentials at their atoms. The insulator's edges are medians over 6 cells of the glass alone, which PET-MAD quenched and r²SCAN relaxed. They are from PBE0 with 1/ε∞ of exact exchange, in one snapshot of PET-MAD's zero-point and 300 K vibrations. The channel's edges are HSE06's at r²SCAN's lattice, with the valence edge raised as spin–orbit coupling raises r²SCAN's. The code is our DFT code, but for the channel's lattice and spin–orbit shift and the glass's ε∞, which are VASP's.", "check_against_measurements": {"summary": "This method failed its check, against internal photoemission from one group on 12 channels and photoemission from seven groups on silicon. Between channels, a change in the insulator's conduction edge over the channel's valence edge was 0.68 eV off (root mean square), where 0.5 was allowed and predicting no change gives 0.70. A change of insulator was 0.69 eV off for electrons, against 0.64, and 0.87 for holes, against 0.92. Without silica, both were about twice as far off as predicting no change. Against internal photoemission, the conduction edges of insulators other than silica lay 0.5 eV too low on silicon, on average, and 0.5 eV too high on germanium. Barriers for holes were 0.7 eV too high on average, and Al₂O₃'s and HfO₂'s on silicon 0.9 to 2.3 eV too high. Nine of the alloy channels weren't compared, SiGe among them. The channel's gap, which the barrier for electrons subtracts, is unchecked, as are the density, the permittivity and the bonds.", "properties": {}}, "caveats": ["The potential feels no long-range field, and it sets where the ions near the interface end up, and so the interface's dipole. Melting eight pairs again in r²SCAN moved their mean barriers by up to 0.7 eV, and the standard errors leave that out.", "A stack has a gap if r²SCAN gives it over 0.3 eV at its one k-point. The others are averaged in, and the mean is unsound if they are the majority.", "By our own rule, a cell is partly crystallised if its cations' strongest Bragg peak is over half a perfect crystal's. Glassy ones have 0.15 to 0.4 of it, and some lie between.", "The hybrid's gaps of these glasses can miss those of real films by about 2 eV either way. Silica's is 9.9 eV against a measured 8.9 (Afanas'ev and Stesmans, 2000)."], "against_photoemission": "This very pair wasn't compared. In the check's TiO₂ on Si, the barrier for holes is 1.13 eV above one group's measured value. This design may miss by another amount.", "this_stack": {"electron_barrier_ev": 0.444, "hole_barrier_ev": 3.352, "r2scan_gap_at_one_k_point_ev": 0.506}, "mean_of_all_stacks": {"electron_barrier_ev": 0.3, "hole_barrier_ev": 3.497, "percent_with_a_gap": 60.0}, "partly_crystallised": false, "strongest_bragg_peak_of_the_cations": 0.252, "mean_atom_of_the_channel_faces": {"bonds_to_insulator_anions": 2.0, "bonds_to_insulator_cations": 0.0, "bonds_along_the_face": 0.0, "share_with_under_four_bonds": 0.0}, "largest_force_left_ev_angstrom": 0.036, "quench_ps": 13.8, "structure_from_learned_potential": {"lattice_angstrom": [[10.88, 0.0, 0.0], [0.0, 10.88, 0.0], [0.0, 0.0, 30.804]], "sites_fractional": [["Si", 0.0272, 0.0173, 0.4458], ["Si", 0.2269, 0.2323, 0.4404], ["Si", 0.0207, 0.5158, 0.4378], ["Si", 0.2131, 0.7365, 0.4436], ["Si", 0.521, 0.0232, 0.4426], ["Si", 0.72, 0.239, 0.4412], ["Si", 0.5146, 0.5333, 0.4407], ["Si", 0.7303, 0.7304, 0.4456], ["Si", 0.1275, 0.3751, 0.395], ["Si", 0.3741, 0.1246, 0.3987], ["Si", 0.119, 0.8777, 0.3966], ["Si", 0.3701, 0.6394, 0.3994], ["Si", 0.6162, 0.3809, 0.3973], ["Si", 0.8746, 0.1261, 0.4029], ["Si", 0.6277, 0.8764, 0.4002], ["Si", 0.8717, 0.6265, 0.3988], ["Si", 0.9966, 0.2482, 0.3543], ["Si", 0.2511, 0.9988, 0.3537], ["Si", 0.9957, 0.7503, 0.3534], ["Si", 0.2549, 0.5038, 0.3537], ["Si", 0.4963, 0.2507, 0.3535], ["Si", 0.7537, 0.0006, 0.3555], ["Si", 0.5004, 0.7558, 0.3543], ["Si", 0.7496, 0.4998, 0.3538], ["Si", 0.125, 0.125, 0.309], ["Si", 0.375, 0.375, 0.309], ["Si", 0.125, 0.625, 0.309], ["Si", 0.375, 0.875, 0.309], ["Si", 0.625, 0.125, 0.309], ["Si", 0.875, 0.375, 0.309], ["Si", 0.625, 0.625, 0.309], ["Si", 0.875, 0.875, 0.309], ["Si", 0.0, 0.0, 0.2649], ["Si", 0.25, 0.25, 0.2649], ["Si", 0.0, 0.5, 0.2649], ["Si", 0.25, 0.75, 0.2649], ["Si", 0.5, 0.0, 0.2649], ["Si", 0.75, 0.25, 0.2649], ["Si", 0.5, 0.5, 0.2649], ["Si", 0.75, 0.75, 0.2649], ["Si", 0.125, 0.375, 0.2207], ["Si", 0.375, 0.125, 0.2207], ["Si", 0.125, 0.875, 0.2207], ["Si", 0.375, 0.625, 0.2207], ["Si", 0.625, 0.375, 0.2207], ["Si", 0.875, 0.125, 0.2207], ["Si", 0.625, 0.875, 0.2207], ["Si", 0.875, 0.625, 0.2207], ["Si", 0.0, 0.25, 0.1766], ["Si", 0.25, 0.0, 0.1766], ["Si", 0.0, 0.75, 0.1766], ["Si", 0.25, 0.5, 0.1766], ["Si", 0.5, 0.25, 0.1766], ["Si", 0.75, 0.0, 0.1766], ["Si", 0.5, 0.75, 0.1766], ["Si", 0.75, 0.5, 0.1766], ["Si", 0.125, 0.125, 0.1324], ["Si", 0.375, 0.375, 0.1324], ["Si", 0.125, 0.625, 0.1324], ["Si", 0.375, 0.875, 0.1324], ["Si", 0.625, 0.125, 0.1324], ["Si", 0.875, 0.375, 0.1324], ["Si", 0.625, 0.625, 0.1324], ["Si", 0.875, 0.875, 0.1324], ["Si", 0.9991, 0.0009, 0.0892], ["Si", 0.2491, 0.2492, 0.0899], ["Si", 0.0006, 0.4987, 0.0877], ["Si", 0.2508, 0.751, 0.0868], ["Si", 0.4995, 0.9999, 0.0877], ["Si", 0.7516, 0.25, 0.0868], ["Si", 0.5005, 0.5027, 0.0881], ["Si", 0.7509, 0.7495, 0.0892], ["Si", 0.126, 0.3709, 0.045], ["Si", 0.3701, 0.1246, 0.0454], ["Si", 0.1215, 0.8778, 0.0446], ["Si", 0.38, 0.6297, 0.0421], ["Si", 0.625, 0.3771, 0.0436], ["Si", 0.8802, 0.1246, 0.0432], ["Si", 0.6301, 0.8765, 0.0451], ["Si", 0.8787, 0.6287, 0.0446], ["Si", 0.023, 0.23, 0.9982], ["Si", 0.225, 0.0209, 0.0007], ["Si", 0.9819, 0.7721, 0.9991], ["Si", 0.2721, 0.4767, 0.0036], ["Si", 0.4748, 0.2695, 0.0031], ["Si", 0.7755, 0.9776, 0.001], ["Si", 0.5261, 0.7412, 0.9986], ["Si", 0.7335, 0.5256, 0.0023], ["O", 0.9902, 0.7433, 0.5453], ["O", 0.9104, 0.148, 0.7818], ["O", 0.4959, 0.8001, 0.9518], ["Ti", 0.5812, 0.7453, 0.6061], ["Ti", 0.412, 0.6023, 0.7523], ["Hf", 0.006, 0.2418, 0.6727], ["Ti", 0.5016, 0.1359, 0.6866], ["O", 0.8507, 0.9538, 0.5762], ["O", 0.6086, 0.1319, 0.5612], ["O", 0.4482, 0.3421, 0.556], ["Ti", 0.0956, 0.1297, 0.7725], ["Hf", 0.1255, 0.379, 0.8446], ["O", 0.1107, 0.1811, 0.6179], ["Hf", 0.1973, 0.5276, 0.678], ["O", 0.4387, 0.4939, 0.4839], ["O", 0.6194, 0.0863, 0.6502], ["O", 0.2164, 0.2328, 0.863], ["Ti", 0.2951, 0.7914, 0.6283], ["Hf", 0.3476, 0.122, 0.843], ["O", 0.7685, 0.6759, 0.5887], ["O", 0.3553, 0.1632, 0.6592], ["O", 0.4514, 0.7348, 0.6635], ["O", 0.4346, 0.8356, 0.5902], ["O", 0.4749, 0.7777, 0.8574], ["O", 0.5521, 0.328, 0.6385], ["Ti", 0.8416, 0.4672, 0.6931], ["O", 0.2417, 0.9527, 0.865], ["O", 0.521, 0.2086, 0.9596], ["O", 0.708, 0.7711, 0.8816], ["O", 0.3764, 0.3763, 0.9906], ["O", 0.0089, 0.949, 0.4926], ["O", 0.6809, 0.7343, 0.7257], ["Ti", 0.8006, 0.5015, 0.6024], ["O", 0.9326, 0.6184, 0.6963], ["Hf", 0.8821, 0.334, 0.7872], ["Hf", 0.5033, 0.9834, 0.5514], ["O", 0.1257, 0.1257, 0.9844], ["O", 0.7069, 0.3286, 0.8005], ["O", 0.902, 0.4041, 0.6396], ["O", 0.7106, 0.516, 0.6606], ["O", 0.8847, 0.1381, 0.6323], ["O", 0.9436, 0.8174, 0.7393], ["Ti", 0.0916, 0.5977, 0.5694], ["Ti", 0.6281, 0.8789, 0.8424], ["O", 0.0375, 0.7177, 0.9547], ["Hf", 0.8618, 0.9735, 0.7678], ["O", 0.795, 0.0112, 0.7108], ["O", 0.7857, 0.7795, 0.4914], ["O", 0.2493, 0.5197, 0.8598], ["Ti", 0.4009, 0.6168, 0.8609], ["O", 0.2273, 0.8068, 0.4904], ["Hf", 0.5427, 0.3555, 0.78], ["O", 0.2126, 0.523, 0.9592], ["O", 0.1999, 0.7467, 0.5803], ["O", 0.1029, 0.2925, 0.7849], ["O", 0.4494, 0.7698, 0.7498], ["O", 0.6215, 0.131, 0.4539], ["O", 0.7929, 0.5089, 0.7506], ["O", 0.5149, 0.5486, 0.8944], ["O", 0.4522, 0.2564, 0.8211], ["Ti", 0.113, 0.856, 0.5321], ["O", 0.2096, 0.5036, 0.5426], ["O", 0.7263, 0.3839, 0.5683], ["O", 0.533, 0.2398, 0.7307], ["Ti", 0.8205, 0.6778, 0.7486], ["O", 0.4549, 0.5366, 0.805], ["O", 0.8828, 0.3135, 0.718], ["O", 0.5102, 0.4962, 0.7213], ["Ti", 0.1411, 0.8616, 0.8303], ["O", 0.6394, 0.8473, 0.5586], ["Hf", 0.7798, 0.9894, 0.6489], ["O", 0.633, 0.6349, 0.9824], ["Ti", 0.0125, 0.77, 0.6865], ["Ti", 0.2602, 0.0925, 0.6177], ["Hf", 0.6242, 0.1276, 0.9149], ["O", 0.7176, 0.034, 0.9578], ["O", 0.2648, 0.0714, 0.7812], ["O", 0.9909, 0.4957, 0.805], ["O", 0.2548, 0.9396, 0.6436], ["O", 0.2814, 0.948, 0.9601], ["O", 0.6564, 0.841, 0.6495], ["Ti", 0.5189, 0.485, 0.656], ["Ti", 0.8122, 0.8016, 0.5503], ["O", 0.4732, 0.9709, 0.4889], ["O", 0.7827, 0.4963, 0.953], ["O", 0.9512, 0.232, 0.5375], ["O", 0.3608, 0.0811, 0.5726], ["O", 0.9454, 0.3042, 0.8519], ["O", 0.6253, 0.6256, 0.4564], ["Hf", 0.8685, 0.3687, 0.9073], ["O", 0.7566, 0.3102, 0.4854], ["O", 0.4483, 0.054, 0.894], ["O", 0.2488, 0.8183, 0.7896], ["O", 0.2748, 0.2952, 0.4852], ["O", 0.1271, 0.1277, 0.4544], ["O", 0.4723, 0.9757, 0.7147], ["O", 0.5475, 0.5808, 0.606], ["O", 0.7959, 0.5308, 0.8724], ["Ti", 0.3719, 0.9298, 0.7685], ["O", 0.9623, 0.2909, 0.9558], ["O", 0.2605, 0.5635, 0.7386], ["O", 0.179, 0.7274, 0.6742], ["O", 0.0392, 0.9694, 0.8015], ["O", 0.2927, 0.7185, 0.8995], ["O", 0.1203, 0.3714, 0.6878], ["O", 0.0914, 0.5611, 0.6234], ["Hf", 0.6742, 0.6193, 0.9109], ["O", 0.0701, 0.1154, 0.7155], ["Ti", 0.9315, 0.6066, 0.8427], ["Ti", 0.8762, 0.3696, 0.5218], ["Hf", 0.3754, 0.8842, 0.9102], ["O", 0.0567, 0.7263, 0.8573], ["O", 0.0241, 0.4944, 0.8904], ["Hf", 0.142, 0.6226, 0.9133], ["O", 0.4684, 0.9741, 0.8098], ["O", 0.9675, 0.4421, 0.4794], ["O", 0.7169, 0.8994, 0.7929], ["O", 0.1273, 0.9891, 0.5676], ["O", 0.6734, 0.0159, 0.8659], ["O", 0.72, 0.2729, 0.9016], ["O", 0.8415, 0.6975, 0.8061], ["O", 0.9286, 0.5042, 0.5612], ["Hf", 0.9784, 0.0943, 0.5773], ["Ti", 0.584, 0.2847, 0.581], ["O", 0.353, 0.4938, 0.6504], ["Ti", 0.3363, 0.4131, 0.5201], ["Ti", 0.55, 0.8204, 0.7011], ["O", 0.8731, 0.87, 0.9864], ["O", 0.1199, 0.6204, 0.454], ["O", 0.9371, 0.8662, 0.6512]]}, "structure_after_r2scan": {"lattice_angstrom": [[10.88, 0.0, 0.0], [0.0, 10.88, 0.0], [0.0, 0.0, 30.804]], "sites_fractional": [["Si", 0.0278, 0.0166, 0.4481], ["Si", 0.2294, 0.2278, 0.4387], ["Si", 0.024, 0.5117, 0.4362], ["Si", 0.215, 0.7309, 0.4417], ["Si", 0.5231, 0.0186, 0.4404], ["Si", 0.7188, 0.2342, 0.4399], ["Si", 0.5174, 0.5313, 0.44], ["Si", 0.7327, 0.7256, 0.4428], ["Si", 0.1303, 0.3719, 0.3941], ["Si", 0.3751, 0.1203, 0.3978], ["Si", 0.1173, 0.876, 0.398], ["Si", 0.3726, 0.6361, 0.3989], ["Si", 0.6163, 0.3779, 0.3971], ["Si", 0.8758, 0.1233, 0.4037], ["Si", 0.6304, 0.8737, 0.3989], ["Si", 0.8739, 0.6218, 0.3978], ["Si", 0.9963, 0.2464, 0.3541], ["Si", 0.2487, 0.9967, 0.3535], ["Si", 0.9958, 0.7497, 0.3532], ["Si", 0.2552, 0.503, 0.353], ["Si", 0.4958, 0.2493, 0.353], ["Si", 0.755, 0.0006, 0.3549], ["Si", 0.5008, 0.7544, 0.3536], ["Si", 0.7486, 0.4979, 0.3532], ["Si", 0.125, 0.125, 0.309], ["Si", 0.375, 0.375, 0.309], ["Si", 0.125, 0.625, 0.309], ["Si", 0.375, 0.875, 0.309], ["Si", 0.625, 0.125, 0.309], ["Si", 0.875, 0.375, 0.309], ["Si", 0.625, 0.625, 0.309], ["Si", 0.875, 0.875, 0.309], ["Si", 0.0, 0.0, 0.2649], ["Si", 0.25, 0.25, 0.2649], ["Si", 0.0, 0.5, 0.2649], ["Si", 0.25, 0.75, 0.2649], ["Si", 0.5, 0.0, 0.2649], ["Si", 0.75, 0.25, 0.2649], ["Si", 0.5, 0.5, 0.2649], ["Si", 0.75, 0.75, 0.2649], ["Si", 0.125, 0.375, 0.2207], ["Si", 0.375, 0.125, 0.2207], ["Si", 0.125, 0.875, 0.2207], ["Si", 0.375, 0.625, 0.2207], ["Si", 0.625, 0.375, 0.2207], ["Si", 0.875, 0.125, 0.2207], ["Si", 0.625, 0.875, 0.2207], ["Si", 0.875, 0.625, 0.2207], ["Si", 0.0, 0.25, 0.1766], ["Si", 0.25, 0.0, 0.1766], ["Si", 0.0, 0.75, 0.1766], ["Si", 0.25, 0.5, 0.1766], ["Si", 0.5, 0.25, 0.1766], ["Si", 0.75, 0.0, 0.1766], ["Si", 0.5, 0.75, 0.1766], ["Si", 0.75, 0.5, 0.1766], ["Si", 0.125, 0.125, 0.1324], ["Si", 0.375, 0.375, 0.1324], ["Si", 0.125, 0.625, 0.1324], ["Si", 0.375, 0.875, 0.1324], ["Si", 0.625, 0.125, 0.1324], ["Si", 0.875, 0.375, 0.1324], ["Si", 0.625, 0.625, 0.1324], ["Si", 0.875, 0.875, 0.1324], ["Si", 0.0002, 0.9997, 0.0889], ["Si", 0.2493, 0.2488, 0.089], ["Si", 0.0004, 0.4987, 0.0873], ["Si", 0.2511, 0.7508, 0.0867], ["Si", 0.4999, 0.9991, 0.0875], ["Si", 0.7516, 0.2499, 0.0869], ["Si", 0.5006, 0.5026, 0.088], ["Si", 0.7517, 0.7479, 0.0888], ["Si", 0.1251, 0.3719, 0.0439], ["Si", 0.3711, 0.1228, 0.0442], ["Si", 0.1223, 0.8754, 0.0435], ["Si", 0.3797, 0.6293, 0.0416], ["Si", 0.6241, 0.3757, 0.0432], ["Si", 0.8799, 0.1247, 0.0433], ["Si", 0.6299, 0.8742, 0.0446], ["Si", 0.8788, 0.6275, 0.0428], ["Si", 0.0236, 0.228, 0.9985], ["Si", 0.225, 0.0194, 0.0], ["Si", 0.9817, 0.772, 0.9977], ["Si", 0.2719, 0.4779, 0.0029], ["Si", 0.4734, 0.2705, 0.0026], ["Si", 0.7762, 0.9765, 0.0019], ["Si", 0.5262, 0.739, 0.9978], ["Si", 0.732, 0.5228, 0.0015], ["O", 0.9957, 0.7274, 0.5423], ["O", 0.9157, 0.1354, 0.7793], ["O", 0.4898, 0.7983, 0.9512], ["Ti", 0.5862, 0.7313, 0.6025], ["Ti", 0.417, 0.5926, 0.7485], ["Hf", 0.0103, 0.2297, 0.6669], ["Ti", 0.5103, 0.128, 0.6817], ["O", 0.8585, 0.9357, 0.5736], ["O", 0.6163, 0.1143, 0.5583], ["O", 0.4564, 0.3272, 0.5535], ["Ti", 0.0993, 0.1215, 0.7681], ["Hf", 0.1271, 0.3739, 0.8416], ["O", 0.1167, 0.1672, 0.6129], ["Hf", 0.2034, 0.5101, 0.6749], ["O", 0.4437, 0.4936, 0.4845], ["O", 0.6279, 0.0707, 0.6463], ["O", 0.2204, 0.2297, 0.859], ["Ti", 0.3014, 0.7761, 0.6261], ["Hf", 0.3502, 0.1172, 0.8391], ["O", 0.7707, 0.6589, 0.5852], ["O", 0.3602, 0.1473, 0.6563], ["O", 0.4554, 0.7238, 0.6606], ["O", 0.4392, 0.819, 0.5863], ["O", 0.4817, 0.7714, 0.8554], ["O", 0.5543, 0.3077, 0.636], ["Ti", 0.844, 0.4507, 0.6911], ["O", 0.2418, 0.9499, 0.8618], ["O", 0.5209, 0.2137, 0.9581], ["O", 0.7197, 0.7541, 0.8812], ["O", 0.3746, 0.3765, 0.9894], ["O", 0.0124, 0.9571, 0.4977], ["O", 0.6867, 0.728, 0.7235], ["Ti", 0.8052, 0.4861, 0.5999], ["O", 0.9383, 0.5986, 0.6946], ["Hf", 0.8862, 0.3203, 0.7853], ["Hf", 0.5084, 0.9681, 0.548], ["O", 0.1263, 0.1247, 0.984], ["O", 0.7104, 0.3143, 0.7975], ["O", 0.9063, 0.3862, 0.6374], ["O", 0.7136, 0.4972, 0.6573], ["O", 0.8935, 0.1195, 0.6265], ["O", 0.9484, 0.7984, 0.7368], ["Ti", 0.0953, 0.583, 0.5672], ["Ti", 0.6376, 0.8609, 0.8429], ["O", 0.0372, 0.7176, 0.9526], ["Hf", 0.8693, 0.9607, 0.764], ["O", 0.8054, 0.9947, 0.7061], ["O", 0.7937, 0.7746, 0.4883], ["O", 0.2503, 0.5164, 0.8564], ["Ti", 0.4001, 0.6128, 0.8577], ["O", 0.2318, 0.8009, 0.4891], ["Hf", 0.5495, 0.3476, 0.7751], ["O", 0.216, 0.5276, 0.9578], ["O", 0.2032, 0.7321, 0.5782], ["O", 0.1031, 0.2846, 0.7819], ["O", 0.454, 0.7608, 0.746], ["O", 0.6202, 0.1276, 0.4543], ["O", 0.7887, 0.494, 0.747], ["O", 0.5105, 0.5414, 0.8919], ["O", 0.4516, 0.2502, 0.8142], ["Ti", 0.1211, 0.8412, 0.5316], ["O", 0.2155, 0.4894, 0.5428], ["O", 0.7315, 0.3679, 0.5672], ["O", 0.5441, 0.2308, 0.7259], ["Ti", 0.8231, 0.6631, 0.7458], ["O", 0.4598, 0.5308, 0.8015], ["O", 0.894, 0.3015, 0.7159], ["O", 0.5157, 0.4845, 0.718], ["Ti", 0.1464, 0.8528, 0.8275], ["O", 0.6452, 0.8334, 0.5557], ["Hf", 0.7888, 0.9733, 0.6442], ["O", 0.632, 0.6316, 0.9803], ["Ti", 0.0178, 0.7498, 0.684], ["Ti", 0.2649, 0.0765, 0.6145], ["Hf", 0.621, 0.1232, 0.9156], ["O", 0.7121, 0.035, 0.9598], ["O", 0.268, 0.0623, 0.7773], ["O", 0.9895, 0.4886, 0.8023], ["O", 0.2652, 0.924, 0.6421], ["O", 0.2789, 0.9483, 0.9579], ["O", 0.6611, 0.8256, 0.6457], ["Ti", 0.5242, 0.4675, 0.6526], ["Ti", 0.8184, 0.7862, 0.5469], ["O", 0.476, 0.9597, 0.4863], ["O", 0.7788, 0.4864, 0.9518], ["O", 0.9573, 0.2191, 0.5335], ["O", 0.3684, 0.0677, 0.5703], ["O", 0.9494, 0.2967, 0.85], ["O", 0.6277, 0.6235, 0.4563], ["Hf", 0.8705, 0.3597, 0.906], ["O", 0.7557, 0.3066, 0.4844], ["O", 0.4442, 0.0558, 0.892], ["O", 0.259, 0.8071, 0.7888], ["O", 0.283, 0.2901, 0.4832], ["O", 0.1295, 0.126, 0.4552], ["O", 0.482, 0.9674, 0.7115], ["O", 0.5514, 0.5658, 0.6039], ["O", 0.7957, 0.5178, 0.8705], ["Ti", 0.3776, 0.9226, 0.7654], ["O", 0.963, 0.2865, 0.955], ["O", 0.2657, 0.5493, 0.7354], ["O", 0.1849, 0.712, 0.6717], ["O", 0.0472, 0.9566, 0.7959], ["O", 0.29, 0.7194, 0.8943], ["O", 0.1327, 0.3509, 0.6825], ["O", 0.0927, 0.5491, 0.6218], ["Hf", 0.6727, 0.6048, 0.9094], ["O", 0.0726, 0.1044, 0.7114], ["Ti", 0.9293, 0.5978, 0.8407], ["Ti", 0.882, 0.3577, 0.5187], ["Hf", 0.3738, 0.8843, 0.9089], ["O", 0.0541, 0.7191, 0.8536], ["O", 0.0261, 0.4889, 0.8885], ["Hf", 0.1411, 0.6212, 0.9116], ["O", 0.4706, 0.9681, 0.8069], ["O", 0.9725, 0.4345, 0.4777], ["O", 0.7274, 0.899, 0.7937], ["O", 0.1394, 0.9708, 0.5689], ["O", 0.6656, 0.9938, 0.8707], ["O", 0.7255, 0.2597, 0.8991], ["O", 0.8331, 0.6826, 0.8035], ["O", 0.934, 0.4888, 0.5596], ["Hf", 0.9877, 0.0763, 0.5706], ["Ti", 0.59, 0.2661, 0.5782], ["O", 0.3582, 0.4794, 0.6469], ["Ti", 0.3445, 0.4045, 0.5186], ["Ti", 0.5545, 0.8122, 0.6977], ["O", 0.8753, 0.8728, 0.9849], ["O", 0.1218, 0.616, 0.454], ["O", 0.9405, 0.8436, 0.6487]]}, "definitions": "The barrier for holes is the channel's valence edge less the insulator's, and that for electrons is the insulator's conduction edge less the channel's. By our own rule, the glass's valence edge passes over one filled level for every 20 anions, which in oxides usually puts it 0.2 to 0.7 eV under the highest, and with nitrogen can put it further. Its conduction edge passes over up to as many empty levels that are spread over fewer than ten atoms.", "run_times": ["r²SCAN and HSE06 on the channel's crystal in our DFT code (8 atoms): 26 s on 16 vCPUs (Intel Xeon).", "melt, quench and vibrations of the glass with PET-MAD, 6 runs (105 atoms): 894 to 1,101 s each on 4 vCPUs (Intel Xeon).", "r²SCAN relaxation of the glass in our DFT code, 6 runs (105 atoms): 194 to 494 s each on 16 vCPUs (AMD EPYC).", "levels of the glass in our DFT code, once with HSE06 and twice with dielectric-dependent PBE0, 6 runs (105 atoms): 345 to 821 s each on 16 vCPUs (AMD EPYC, Intel Xeon).", "melt and quench of the insulator on the channel with PET-MAD, 10 runs (218 atoms): 534 to 1,273 s each on 16 vCPUs (AMD EPYC, Intel Xeon).", "r²SCAN relaxation of the stack in our DFT code, 10 runs (218 atoms): 146 to 523 s each on 16 vCPUs (AMD EPYC, Intel Xeon)."]}